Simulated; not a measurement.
{"series": "A film of polar (Pca2₁) ZrO₂, at the polar bulk's lattice, between Mo-ended MoN(0001) electrodes", "what_changes": "the film's orientation", "about": "These values are gathered from the members' own records, and the series may have further members that aren't given here. A pair of members is compared in the methods that have both. The methods disagree on it if two put it in opposite orders, each by more than any stated margin, and it's otherwise too close to tell if one is within that margin. Signs are counted likewise. A percentage is null where the mean size is within the margin. Agreement between methods doesn't show that they're right.", "quantities": [{"quantity": "the electron barrier at the top electrode, with the polarisation pointing towards it, with HSE06's band edges, in eV", "methods_and_checks": ["Each is a shorted, periodic stack at 0 K, relaxed in r²SCAN+rVV10 in VASP from one domain, with interfaces that the learned potential PET-MAD proposed. The other methods are single points on that structure. The electrodes are strained onto the film, by amounts and in cells that can differ between members. An alloy is one ordered arrangement. A stack with an electrode of pure Fe, Co or Ni has collinear spin, and any other has no spin, even if it's magnetic. A barrier is the distance from the Fermi level to the film's band edge, extrapolated to its outermost cations along the straight line of the electrostatic potential at its middle's atoms, whose slope is the field. In a polar (001) fluorite that line is fitted with a tail from each face, which falls to 31% a plane, so its field is the one that the middle would have without the faces' distortions. The values with HSE06's edges are r²SCAN+rVV10's, moved by HSE06's shift of the edge in the film's bulk, so for one bulk their changes are r²SCAN+rVV10's own. These ideal interfaces miss our marks against measured ones, which are rough, oxidised and full of defects. Our 52 barriers with HSE06's edges are a mean of 0.6 eV (28%) off, counting three that we couldn't calculate as wholly wrong, and their changes between electrodes 0.47 eV (94%), with 71% of signs right. In GaN the Fermi level always came out too near the valence band, by up to 1.2 eV. In our own tests, HSE06 in the whole stack differed from its edges alone by a mean of 0.15 eV, and by up to 0.7 (25%). An electrode twice as thick moved two stacks' barriers by up to 0.07 eV (3%), and Quantum ESPRESSO matched VASP's PBEsol barriers to a mean of 0.01 eV (under 1%). Faces of nearly the same energy can have very different barriers, and the search can miss a lower one. Between HfO₂, Hf₀.₅Zr₀.₅O₂ and ZrO₂ on one electrode, beyond the usual shift between those films, 30% of the barriers differed by over 0.25 eV (14% of their mean), and the worst by 2.5 eV, which can reverse the change on switching. So such a difference may come from the face that was found, and not from the film or electrode."], "members": [{"member": "(001), 8 cation planes thick", "note": "Its cell has 27 Å², with an electrode strained by up to 8%. It has doubts on spin.", "HSE06's edges on r²SCAN+rVV10's line-up": 2.45}, {"member": "(111), 6 cation planes thick", "note": "Its cell has 46 Å², with an electrode strained by up to 5%.", "HSE06's edges on r²SCAN+rVV10's line-up": 1.46}]}, {"quantity": "the electron barrier at the top electrode, with the polarisation pointing towards it, in eV", "methods_and_checks": ["Each is a shorted, periodic stack at 0 K, relaxed in r²SCAN+rVV10 in VASP from one domain, with interfaces that the learned potential PET-MAD proposed. The other methods are single points on that structure. The electrodes are strained onto the film, by amounts and in cells that can differ between members. An alloy is one ordered arrangement. A stack with an electrode of pure Fe, Co or Ni has collinear spin, and any other has no spin, even if it's magnetic. A barrier is the distance from the Fermi level to the film's band edge, extrapolated to its outermost cations along the straight line of the electrostatic potential at its middle's atoms, whose slope is the field. In a polar (001) fluorite that line is fitted with a tail from each face, which falls to 31% a plane, so its field is the one that the middle would have without the faces' distortions. These ideal interfaces miss our marks against measured ones, which are rough, oxidised and full of defects. Our 52 barriers with HSE06's edges are a mean of 0.6 eV (28%) off, counting three that we couldn't calculate as wholly wrong, and their changes between electrodes 0.47 eV (94%), with 71% of signs right. In GaN the Fermi level always came out too near the valence band, by up to 1.2 eV. In our own tests, HSE06 in the whole stack differed from its edges alone by a mean of 0.15 eV, and by up to 0.7 (25%). An electrode twice as thick moved two stacks' barriers by up to 0.07 eV (3%), and Quantum ESPRESSO matched VASP's PBEsol barriers to a mean of 0.01 eV (under 1%). Faces of nearly the same energy can have very different barriers, and the search can miss a lower one. Between HfO₂, Hf₀.₅Zr₀.₅O₂ and ZrO₂ on one electrode, beyond the usual shift between those films, 30% of the barriers differed by over 0.25 eV (14% of their mean), and the worst by 2.5 eV, which can reverse the change on switching. So such a difference may come from the face that was found, and not from the film or electrode."], "members": [{"member": "(001), 8 cation planes thick", "note": "Its cell has 27 Å², with an electrode strained by up to 8%. It has doubts on spin.", "r²SCAN+rVV10": 2.04, "PBEsol": 1.76, "LDA": 1.72, "RPBE": 1.84, "TASK": 2.38}, {"member": "(111), 6 cation planes thick", "note": "Its cell has 46 Å², with an electrode strained by up to 5%.", "r²SCAN+rVV10": 1.05, "PBEsol": 0.87, "LDA": 0.84, "RPBE": 0.93, "TASK": 1.31}], "agreement": {"margin": 0.05, "all methods": {"on_each_member's_sign": {"agree": 2, "disagree": 0}, "on_each_pair's_order": {"agree": 1, "disagree": 0}}, "PBEsol against r²SCAN+rVV10": {"on_each_member's_sign": {"agree": 2, "disagree": 0}, "on_each_pair's_order": {"agree": 1, "disagree": 0}, "mean_difference": -0.23, "mean_absolute_difference_as_percent_of_the_mean_size": 14.9, "mean_absolute_difference_in_changes_between_members_as_percent_of_their_mean_size": 10.1}, "LDA against r²SCAN+rVV10": {"on_each_member's_sign": {"agree": 2, "disagree": 0}, "on_each_pair's_order": {"agree": 1, "disagree": 0}, "mean_difference": -0.265, "mean_absolute_difference_as_percent_of_the_mean_size": 17.2, "mean_absolute_difference_in_changes_between_members_as_percent_of_their_mean_size": 11.1}, "RPBE against r²SCAN+rVV10": {"on_each_member's_sign": {"agree": 2, "disagree": 0}, "on_each_pair's_order": {"agree": 1, "disagree": 0}, "mean_difference": -0.16, "mean_absolute_difference_as_percent_of_the_mean_size": 10.4, "mean_absolute_difference_in_changes_between_members_as_percent_of_their_mean_size": 8.1}, "TASK against r²SCAN+rVV10": {"on_each_member's_sign": {"agree": 2, "disagree": 0}, "on_each_pair's_order": {"agree": 1, "disagree": 0}, "mean_difference": 0.3, "mean_absolute_difference_as_percent_of_the_mean_size": 19.4, "mean_absolute_difference_in_changes_between_members_as_percent_of_their_mean_size": 8.1}}}, {"quantity": "the electron barrier at the top electrode, with the polarisation pointing away from it, with HSE06's band edges, in eV", "methods_and_checks": ["Each is a shorted, periodic stack at 0 K, relaxed in r²SCAN+rVV10 in VASP from one domain, with interfaces that the learned potential PET-MAD proposed. The other methods are single points on that structure. The electrodes are strained onto the film, by amounts and in cells that can differ between members. An alloy is one ordered arrangement. A stack with an electrode of pure Fe, Co or Ni has collinear spin, and any other has no spin, even if it's magnetic. A barrier is the distance from the Fermi level to the film's band edge, extrapolated to its outermost cations along the straight line of the electrostatic potential at its middle's atoms, whose slope is the field. In a polar (001) fluorite that line is fitted with a tail from each face, which falls to 31% a plane, so its field is the one that the middle would have without the faces' distortions. The values with HSE06's edges are r²SCAN+rVV10's, moved by HSE06's shift of the edge in the film's bulk, so for one bulk their changes are r²SCAN+rVV10's own. These ideal interfaces miss our marks against measured ones, which are rough, oxidised and full of defects. Our 52 barriers with HSE06's edges are a mean of 0.6 eV (28%) off, counting three that we couldn't calculate as wholly wrong, and their changes between electrodes 0.47 eV (94%), with 71% of signs right. In GaN the Fermi level always came out too near the valence band, by up to 1.2 eV. In our own tests, HSE06 in the whole stack differed from its edges alone by a mean of 0.15 eV, and by up to 0.7 (25%). An electrode twice as thick moved two stacks' barriers by up to 0.07 eV (3%), and Quantum ESPRESSO matched VASP's PBEsol barriers to a mean of 0.01 eV (under 1%). Faces of nearly the same energy can have very different barriers, and the search can miss a lower one. Between HfO₂, Hf₀.₅Zr₀.₅O₂ and ZrO₂ on one electrode, beyond the usual shift between those films, 30% of the barriers differed by over 0.25 eV (14% of their mean), and the worst by 2.5 eV, which can reverse the change on switching. So such a difference may come from the face that was found, and not from the film or electrode."], "members": [{"member": "(001), 8 cation planes thick", "note": "Its cell has 27 Å², with an electrode strained by up to 8%. It has doubts on spin.", "HSE06's edges on r²SCAN+rVV10's line-up": 1.53}, {"member": "(111), 6 cation planes thick", "note": "Its cell has 46 Å², with an electrode strained by up to 5%.", "HSE06's edges on r²SCAN+rVV10's line-up": 1.67}]}, {"quantity": "the electron barrier at the top electrode, with the polarisation pointing away from it, in eV", "methods_and_checks": ["Each is a shorted, periodic stack at 0 K, relaxed in r²SCAN+rVV10 in VASP from one domain, with interfaces that the learned potential PET-MAD proposed. The other methods are single points on that structure. The electrodes are strained onto the film, by amounts and in cells that can differ between members. An alloy is one ordered arrangement. A stack with an electrode of pure Fe, Co or Ni has collinear spin, and any other has no spin, even if it's magnetic. A barrier is the distance from the Fermi level to the film's band edge, extrapolated to its outermost cations along the straight line of the electrostatic potential at its middle's atoms, whose slope is the field. In a polar (001) fluorite that line is fitted with a tail from each face, which falls to 31% a plane, so its field is the one that the middle would have without the faces' distortions. These ideal interfaces miss our marks against measured ones, which are rough, oxidised and full of defects. Our 52 barriers with HSE06's edges are a mean of 0.6 eV (28%) off, counting three that we couldn't calculate as wholly wrong, and their changes between electrodes 0.47 eV (94%), with 71% of signs right. In GaN the Fermi level always came out too near the valence band, by up to 1.2 eV. In our own tests, HSE06 in the whole stack differed from its edges alone by a mean of 0.15 eV, and by up to 0.7 (25%). An electrode twice as thick moved two stacks' barriers by up to 0.07 eV (3%), and Quantum ESPRESSO matched VASP's PBEsol barriers to a mean of 0.01 eV (under 1%). Faces of nearly the same energy can have very different barriers, and the search can miss a lower one. Between HfO₂, Hf₀.₅Zr₀.₅O₂ and ZrO₂ on one electrode, beyond the usual shift between those films, 30% of the barriers differed by over 0.25 eV (14% of their mean), and the worst by 2.5 eV, which can reverse the change on switching. So such a difference may come from the face that was found, and not from the film or electrode."], "members": [{"member": "(001), 8 cation planes thick", "note": "Its cell has 27 Å², with an electrode strained by up to 8%. It has doubts on spin.", "r²SCAN+rVV10": 1.12, "PBEsol": 0.88, "LDA": 0.84, "RPBE": 0.94, "TASK": 1.41}, {"member": "(111), 6 cation planes thick", "note": "Its cell has 46 Å², with an electrode strained by up to 5%.", "r²SCAN+rVV10": 1.26, "PBEsol": 1.06, "LDA": 1.02, "RPBE": 1.12, "TASK": 1.56}], "agreement": {"margin": 0.05, "all methods": {"on_each_member's_sign": {"agree": 2, "disagree": 0}, "on_each_pair's_order": {"agree": 1, "disagree": 0}}, "PBEsol against r²SCAN+rVV10": {"on_each_member's_sign": {"agree": 2, "disagree": 0}, "on_each_pair's_order": {"agree": 1, "disagree": 0}, "mean_difference": -0.22, "mean_absolute_difference_as_percent_of_the_mean_size": 18.5, "mean_absolute_difference_in_changes_between_members_as_percent_of_their_mean_size": 28.6}, "LDA against r²SCAN+rVV10": {"on_each_member's_sign": {"agree": 2, "disagree": 0}, "on_each_pair's_order": {"agree": 1, "disagree": 0}, "mean_difference": -0.26, "mean_absolute_difference_as_percent_of_the_mean_size": 21.8, "mean_absolute_difference_in_changes_between_members_as_percent_of_their_mean_size": 28.6}, "RPBE against r²SCAN+rVV10": {"on_each_member's_sign": {"agree": 2, "disagree": 0}, "on_each_pair's_order": {"agree": 1, "disagree": 0}, "mean_difference": -0.16, "mean_absolute_difference_as_percent_of_the_mean_size": 13.4, "mean_absolute_difference_in_changes_between_members_as_percent_of_their_mean_size": 28.6}, "TASK against r²SCAN+rVV10": {"on_each_member's_sign": {"agree": 2, "disagree": 0}, "on_each_pair's_order": {"agree": 1, "disagree": 0}, "mean_difference": 0.295, "mean_absolute_difference_as_percent_of_the_mean_size": 24.8, "mean_absolute_difference_in_changes_between_members_as_percent_of_their_mean_size": 7.1}}}, {"quantity": "the upward polarisation in the film's middle, as a share of the bulk's at the same strain, after relaxing from the upward state", "methods_and_checks": ["Each is a shorted, periodic stack at 0 K, relaxed in r²SCAN+rVV10 in VASP from one domain, with interfaces that the learned potential PET-MAD proposed. The other methods are single points on that structure. The electrodes are strained onto the film, by amounts and in cells that can differ between members. An alloy is one ordered arrangement. A stack with an electrode of pure Fe, Co or Ni has collinear spin, and any other has no spin, even if it's magnetic. The barriers' changes on switching also miss our mark. Eight are a mean of 0.7 eV (130%) from measured ones, which is worse than guessing no change. SrRuO₃'s screening length on BaTiO₃ is 2.1 and 3.4 times two measured ones. An electrode twice as thick moved two stacks' changes by 0.05 eV (14 and 10%). Faces of nearly the same energy can have very different barriers, and the search can miss a lower one. Between HfO₂, Hf₀.₅Zr₀.₅O₂ and ZrO₂ on one electrode, beyond the usual shift between those films, 30% of the barriers differed by over 0.25 eV (14% of their mean), and the worst by 2.5 eV, which can reverse the change on switching. So such a difference may come from the face that was found, and not from the film or electrode."], "members": [{"member": "(001), 8 cation planes thick", "note": "Its cell has 27 Å², with an electrode strained by up to 8%. It has doubts on spin.", "r²SCAN+rVV10": 1.17}, {"member": "(111), 6 cation planes thick", "note": "Its cell has 46 Å², with an electrode strained by up to 5%.", "r²SCAN+rVV10": 0.9}]}, {"quantity": "the top electrode's electron barrier with the polarisation pointing away from it, less that with it pointing towards it, in eV", "methods_and_checks": ["Each is a shorted, periodic stack at 0 K, relaxed in r²SCAN+rVV10 in VASP from one domain, with interfaces that the learned potential PET-MAD proposed. The other methods are single points on that structure. The electrodes are strained onto the film, by amounts and in cells that can differ between members. An alloy is one ordered arrangement. A stack with an electrode of pure Fe, Co or Ni has collinear spin, and any other has no spin, even if it's magnetic. A barrier is the distance from the Fermi level to the film's band edge, extrapolated to its outermost cations along the straight line of the electrostatic potential at its middle's atoms, whose slope is the field. In a polar (001) fluorite that line is fitted with a tail from each face, which falls to 31% a plane, so its field is the one that the middle would have without the faces' distortions. A cubic electrode on a perovskite starts from one registry in both polarities, and otherwise each polarity has its own lowest interfaces. A change in their bonding can outweigh the imperfect screening, and reverse the sign. The barriers' changes on switching also miss our mark. Eight are a mean of 0.7 eV (130%) from measured ones, which is worse than guessing no change. SrRuO₃'s screening length on BaTiO₃ is 2.1 and 3.4 times two measured ones. An electrode twice as thick moved two stacks' changes by 0.05 eV (14 and 10%). Faces of nearly the same energy can have very different barriers, and the search can miss a lower one. Between HfO₂, Hf₀.₅Zr₀.₅O₂ and ZrO₂ on one electrode, beyond the usual shift between those films, 30% of the barriers differed by over 0.25 eV (14% of their mean), and the worst by 2.5 eV, which can reverse the change on switching. So such a difference may come from the face that was found, and not from the film or electrode."], "members": [{"member": "(001), 8 cation planes thick", "note": "Its cell has 27 Å², with an electrode strained by up to 8%. It has doubts on spin.", "r²SCAN+rVV10": -0.92, "PBEsol": -0.88, "LDA": -0.88, "RPBE": -0.89, "TASK": -0.98}, {"member": "(111), 6 cation planes thick", "note": "Its cell has 46 Å², with an electrode strained by up to 5%.", "r²SCAN+rVV10": 0.21, "PBEsol": 0.19, "LDA": 0.18, "RPBE": 0.19, "TASK": 0.25}], "agreement": {"margin": 0.05, "all methods": {"on_each_member's_sign": {"agree": 2, "disagree": 0}, "on_each_pair's_order": {"agree": 1, "disagree": 0}}, "PBEsol against r²SCAN+rVV10": {"on_each_member's_sign": {"agree": 2, "disagree": 0}, "on_each_pair's_order": {"agree": 1, "disagree": 0}, "mean_difference": 0.01, "mean_absolute_difference_as_percent_of_the_mean_size": 5.3, "mean_absolute_difference_in_changes_between_members_as_percent_of_their_mean_size": 5.3}, "LDA against r²SCAN+rVV10": {"on_each_member's_sign": {"agree": 2, "disagree": 0}, "on_each_pair's_order": {"agree": 1, "disagree": 0}, "mean_difference": 0.005, "mean_absolute_difference_as_percent_of_the_mean_size": 6.2, "mean_absolute_difference_in_changes_between_members_as_percent_of_their_mean_size": 6.2}, "RPBE against r²SCAN+rVV10": {"on_each_member's_sign": {"agree": 2, "disagree": 0}, "on_each_pair's_order": {"agree": 1, "disagree": 0}, "mean_difference": 0.005, "mean_absolute_difference_as_percent_of_the_mean_size": 4.4, "mean_absolute_difference_in_changes_between_members_as_percent_of_their_mean_size": 4.4}, "TASK against r²SCAN+rVV10": {"on_each_member's_sign": {"agree": 2, "disagree": 0}, "on_each_pair's_order": {"agree": 1, "disagree": 0}, "mean_difference": -0.01, "mean_absolute_difference_as_percent_of_the_mean_size": 8.8, "mean_absolute_difference_in_changes_between_members_as_percent_of_their_mean_size": 8.8}}}, {"quantity": "the top electrode's effective screening length, in Å", "methods_and_checks": ["Each is a shorted, periodic stack at 0 K, relaxed in r²SCAN+rVV10 in VASP from one domain, with interfaces that the learned potential PET-MAD proposed. The other methods are single points on that structure. The electrodes are strained onto the film, by amounts and in cells that can differ between members. An alloy is one ordered arrangement. A stack with an electrode of pure Fe, Co or Ni has collinear spin, and any other has no spin, even if it's magnetic. A barrier is the distance from the Fermi level to the film's band edge, extrapolated to its outermost cations along the straight line of the electrostatic potential at its middle's atoms, whose slope is the field. In a polar (001) fluorite that line is fitted with a tail from each face, which falls to 31% a plane, so its field is the one that the middle would have without the faces' distortions. The effective screening length is ε₀ times the barrier's change on switching, over the displacement field's. A cubic electrode on a perovskite starts from one registry in both polarities, and otherwise each polarity has its own lowest interfaces. A change in their bonding can outweigh the imperfect screening, and reverse the sign. The barriers' changes on switching also miss our mark. Eight are a mean of 0.7 eV (130%) from measured ones, which is worse than guessing no change. SrRuO₃'s screening length on BaTiO₃ is 2.1 and 3.4 times two measured ones. An electrode twice as thick moved two stacks' changes by 0.05 eV (14 and 10%). Faces of nearly the same energy can have very different barriers, and the search can miss a lower one. Between HfO₂, Hf₀.₅Zr₀.₅O₂ and ZrO₂ on one electrode, beyond the usual shift between those films, 30% of the barriers differed by over 0.25 eV (14% of their mean), and the worst by 2.5 eV, which can reverse the change on switching. So such a difference may come from the face that was found, and not from the film or electrode."], "members": [{"member": "(001), 8 cation planes thick", "note": "Its cell has 27 Å², with an electrode strained by up to 8%. It has doubts on spin.", "r²SCAN+rVV10": -0.062}, {"member": "(111), 6 cation planes thick", "note": "Its cell has 46 Å², with an electrode strained by up to 5%.", "r²SCAN+rVV10": 0.033}]}, {"quantity": "the field along the polarisation, in MV/cm", "methods_and_checks": ["Each is a shorted, periodic stack at 0 K, relaxed in r²SCAN+rVV10 in VASP from one domain, with interfaces that the learned potential PET-MAD proposed. The other methods are single points on that structure. The electrodes are strained onto the film, by amounts and in cells that can differ between members. An alloy is one ordered arrangement. A stack with an electrode of pure Fe, Co or Ni has collinear spin, and any other has no spin, even if it's magnetic. A barrier is the distance from the Fermi level to the film's band edge, extrapolated to its outermost cations along the straight line of the electrostatic potential at its middle's atoms, whose slope is the field. In a polar (001) fluorite that line is fitted with a tail from each face, which falls to 31% a plane, so its field is the one that the middle would have without the faces' distortions. A cubic electrode on a perovskite starts from one registry in both polarities, and otherwise each polarity has its own lowest interfaces. A change in their bonding can outweigh the imperfect screening, and reverse the sign. The barriers' changes on switching also miss our mark. Eight are a mean of 0.7 eV (130%) from measured ones, which is worse than guessing no change. SrRuO₃'s screening length on BaTiO₃ is 2.1 and 3.4 times two measured ones. An electrode twice as thick moved two stacks' changes by 0.05 eV (14 and 10%). Faces of nearly the same energy can have very different barriers, and the search can miss a lower one. Between HfO₂, Hf₀.₅Zr₀.₅O₂ and ZrO₂ on one electrode, beyond the usual shift between those films, 30% of the barriers differed by over 0.25 eV (14% of their mean), and the worst by 2.5 eV, which can reverse the change on switching. So such a difference may come from the face that was found, and not from the film or electrode."], "members": [{"member": "(001), 8 cation planes thick", "note": "Its cell has 27 Å², with an electrode strained by up to 8%. It has doubts on spin.", "r²SCAN+rVV10": 5.2, "PBEsol": 4.98, "LDA": 4.97, "RPBE": 5.04, "TASK": 5.52}, {"member": "(111), 6 cation planes thick", "note": "Its cell has 46 Å², with an electrode strained by up to 5%.", "r²SCAN+rVV10": -1.41, "PBEsol": -1.26, "LDA": -1.22, "RPBE": -1.29, "TASK": -1.66}], "agreement": {"margin": 0.3, "all methods": {"on_each_member's_sign": {"agree": 2, "disagree": 0}, "on_each_pair's_order": {"agree": 1, "disagree": 0}}, "PBEsol against r²SCAN+rVV10": {"on_each_member's_sign": {"agree": 2, "disagree": 0}, "on_each_pair's_order": {"agree": 1, "disagree": 0}, "mean_difference": -0.035, "mean_absolute_difference_as_percent_of_the_mean_size": 5.6, "mean_absolute_difference_in_changes_between_members_as_percent_of_their_mean_size": 5.6}, "LDA against r²SCAN+rVV10": {"on_each_member's_sign": {"agree": 2, "disagree": 0}, "on_each_pair's_order": {"agree": 1, "disagree": 0}, "mean_difference": -0.02, "mean_absolute_difference_as_percent_of_the_mean_size": 6.4, "mean_absolute_difference_in_changes_between_members_as_percent_of_their_mean_size": 6.4}, "RPBE against r²SCAN+rVV10": {"on_each_member's_sign": {"agree": 2, "disagree": 0}, "on_each_pair's_order": {"agree": 1, "disagree": 0}, "mean_difference": -0.02, "mean_absolute_difference_as_percent_of_the_mean_size": 4.2, "mean_absolute_difference_in_changes_between_members_as_percent_of_their_mean_size": 4.2}, "TASK against r²SCAN+rVV10": {"on_each_member's_sign": {"agree": 2, "disagree": 0}, "on_each_pair's_order": {"agree": 1, "disagree": 0}, "mean_difference": 0.035, "mean_absolute_difference_as_percent_of_the_mean_size": 8.6, "mean_absolute_difference_in_changes_between_members_as_percent_of_their_mean_size": 8.6}}}]}